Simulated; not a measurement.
{"formula": "C11H8Cl2N2OZn", "space_group": "C2/c", "property": "electric field gradients and quadrupole couplings", "method": {"name": "r²SCAN+rVV10", "program": "dft", "known_error": "In our tests on 74 crystals, 83 quadrupole couplings of various elements lay typically 10% from the measured ones, and within 25% four times in five, though small ones can be far off."}, "notes": ["The gradients are for atoms at rest. Vzz is the tensor's principal value of largest size. A coupling is the size of eQVzz/h, for the isotope's tabulated quadrupole moment Q (Stone, IAEA, INDC(NDS)-0833, 2021). A site's number counts its element's sites in the structure's order.", "Our tests had no ²H, and no ¹⁴N in a molecule. Where water or a CH₃, NH₃ or NH₄ group turns, a measured coupling is an average, and can be far smaller.", "The remaining notes are on the crystal's structure and ground state.", "The gap in r²SCAN+rVV10 is typically 20 to 30% too narrow, by our tests."], "caution": "Some of these results are doubtful; see the notes after them.", "values": {"sites": {"N": {"Vzz_1e21_V_per_m2": -6.18, "asymmetry": 0.07, "isotope": "14N", "quadrupole_coupling_size_MHz": 3.05, "highest_NQR_line_MHz": 2.35}, "H1": {"Vzz_1e21_V_per_m2": 2.73, "asymmetry": 0.08, "isotope": "2H", "quadrupole_coupling_size_MHz": 0.189, "highest_NQR_line_MHz": 0.146}, "H2": {"Vzz_1e21_V_per_m2": 2.87, "asymmetry": 0.06, "isotope": "2H", "quadrupole_coupling_size_MHz": 0.199, "highest_NQR_line_MHz": 0.152}, "H3": {"Vzz_1e21_V_per_m2": 2.75, "asymmetry": 0.08, "isotope": "2H", "quadrupole_coupling_size_MHz": 0.19, "highest_NQR_line_MHz": 0.146}, "H4": {"Vzz_1e21_V_per_m2": 2.84, "asymmetry": 0.04, "isotope": "2H", "quadrupole_coupling_size_MHz": 0.196, "highest_NQR_line_MHz": 0.149}, "Zn": {"Vzz_1e21_V_per_m2": -1.79, "asymmetry": 0.68, "isotope": "67Zn", "quadrupole_coupling_size_MHz": 5.28, "highest_NQR_line_MHz": 1.47}, "C1": {"Vzz_1e21_V_per_m2": 4.52, "asymmetry": 0.08}, "C2": {"Vzz_1e21_V_per_m2": 3.14, "asymmetry": 0.81}, "C3": {"Vzz_1e21_V_per_m2": 2.36, "asymmetry": 0.36}, "C4": {"Vzz_1e21_V_per_m2": 4.45, "asymmetry": 0.12}, "C5": {"Vzz_1e21_V_per_m2": 3.42, "asymmetry": 0.81}, "C6": {"Vzz_1e21_V_per_m2": 3.07, "asymmetry": 0.05}, "O": {"Vzz_1e21_V_per_m2": -18.4, "asymmetry": 0.32, "isotope": "17O", "quadrupole_coupling_size_MHz": 11.4, "highest_NQR_line_MHz": 3.35}, "Cl": {"Vzz_1e21_V_per_m2": 11.1, "asymmetry": 0.06, "Vzz_axis": "towards a neighbouring Zn", "isotope": "35Cl", "quadrupole_coupling_size_MHz": 21.9, "highest_NQR_line_MHz": 11.0}}}, "structure": {"cell": {"a": 9.552, "b": 15.36, "c": 7.836, "beta": 92.56}, "sites": [["N", "8f", 0.1002, 0.2081, 0.1022], ["H", "8f", 0.067, 0.2016, 0.5738], ["H", "8f", 0.1172, 0.4222, 0.8694], ["H", "8f", 0.2288, 0.2955, 0.7283], ["H", "8f", 0.2524, 0.0069, 0.884], ["Zn", "4e", 0, 0.296, 0.25], ["C", "4e", 0, 0.9473, 0.25], ["C", "8f", 0.0332, 0.1729, 0.965], ["C", "8f", 0.0849, 0.1002, 0.8836], ["C", "8f", 0.212, 0.0645, 0.9442], ["C", "8f", 0.2227, 0.1741, 0.159], ["C", "8f", 0.2169, 0.3969, 0.9182], ["O", "4e", 0, 0.0266, 0.25], ["Cl", "8f", 0.1498, 0.3658, 0.4244]], "relaxed_in": "r²SCAN+rVV10", "starting_structure": "a measured one from the Crystallography Open Database"}, "ground_state": {"method": "r²SCAN+rVV10", "program": "dft", "energy_above_hull_meV_per_atom": 247, "magnetic_order": "none"}, "notes_on_the_results": {"notes": ["Among the atoms of Cl, Vzz lies along 2 different directions.", "By Löwdin's projections, Cl's p orbital along the axis of Vzz holds 1.80 electrons, and the two across it 1.96 each on average. These counts move charge from anions to cations, so they compare only between sites with like neighbours, and to about 0.03 electron. In our tests an imbalance of under 0.2 electron followed the gradient poorly.", "Where the asymmetry is near 1, Vzz's sign and axis say little.", "The remaining notes are on the crystal's structure and ground state.", "Its volume ends 6% smaller than in the measured structure from which it began. The calculation leaves out thermal and zero-point expansion."]}, "run_times": {"this_property": ["r²SCAN+rVV10 single point with electric field gradients (50 atoms, 72 k-points): 16 s on 16 vCPUs (AMD EPYC).", "r²SCAN+rVV10 single point (50 atoms, 72 k-points): 24 s on 16 vCPUs (AMD EPYC).", "Together these used 11 vCPU-minutes."]}}